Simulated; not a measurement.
{"material": "P6₃/mmc Ta₂GaC(0001) on P4₂/mnm TaO₂(110)", "family": "joints between two conductors", "design": {"substrate": "TaO2", "film": "Ta2GaC", "fit": 1}, "method": "One abrupt interface between two stoichiometric slabs in vacuum, at 0 K, with the film strained to the substrate. Indices are on the axes of each space group's standard setting. Each crystal was relaxed beforehand in r²SCAN+rVV10 in VASP. The learned potential PET-MAD ranked its faces and endings, and with D3 chose the arrangement, and but for magnetic metals and some other magnets set the film's thinning and inner displacements and each slab's far face, which DFT holds as they are. r²SCAN+rVV10 in our DFT code (PAW, 480 eV, dipole correction) relaxed up to 6 Å on each side of the interface, and the same atoms of each slab alone, for up to three pairs of endings. The values are those of the pair with the highest work of separation less the cost of its two cuts, which is the potential's less what the bare slabs gain in DFT.", "check_against_measurements": {"summary": "The works were compared with published values for 30 pairs. The 6 pairs of solid elements, whose values rest on estimated surface energies, were 0.27 J/m² off (root mean square), but the 24 of a metal on a carbide, nitride or boride, mostly measured as liquid drops and then raised by 28% (the median by which the solid metals' calculated surface energies exceed their liquids' measured surface tensions), were 1.3 J/m² too high on average, and their differences hardly beat predicting none (1.15 against 1.26 J/m²). The work functions of 41 faces, nearly all of elements, were 0.31 eV off, and 0.11 eV too low on average. Works between other compounds, and the distance, are unchecked. About a fifth of the library was added after this comparison: most of its magnets, ordered alloys and semimetals, every crystal of over 24 atoms, and those with Pr, Nd or a noble gas.", "properties": {"work of separation": {"bar": "missed, with an error in a change of 1.18 J/m², against a bar of 0.45 and 1.44 for predicting no change", "least_change_taken_as_resolved": "1.45 J/m²"}, "contact potential": {"bar": "missed, with an error in a change of 0.41 eV, against a bar of 0.30 and 0.82 for predicting no change", "least_change_taken_as_resolved": "0.45 eV"}}}, "warnings": ["Nothing tests how far the two crystals would react in time, or whether this interface could be grown. Other faces, endings or oxygen contents can give very different values."], "caution": "Some of these results are doubtful; see the notes after them.", "substrate": {"formula": "TaO2", "space_group": "P4_2/mnm", "lattice_lengths_A": [4.948, 4.948, 2.853], "face": "(110)", "cells_in_the_ending": 1, "outer_planes_before_relaxing": "O, Ta₂O₂ at 1.5 Å", "on_the_relaxed_bare_face": "each element's outermost atom lies at a depth of 0.0 Å for O and 1.1 Å for Ta", "bare_work_function_eV": 4.25}, "film": {"formula": "Ta2GaC", "space_group": "P6_3/mmc", "lattice_lengths_A": [3.097, 3.097, 13.534], "face": "(0001)", "cells_in_the_ending": 1, "outer_planes_before_relaxing": "Ta, C at 1.2 Å, Ta at 2.5 Å", "on_the_relaxed_bare_face": "each element's outermost atom lies at a depth of 0.0 Å for Ta, 1.2 Å for C and 4.6 Å for Ga", "note": "The lattice lengths are the unstrained crystal's, and the bare levels the strained film's.", "bare_work_function_eV": 5.05}, "fit": "12 cells of Ta₂GaC(0001) on 5 of TaO₂(110), with [1-210] along [1-1-2], in 99.8 Å² and 216 atoms; the film is strained by +3.1% and −2.8% in the plane and −0.1% along its normal", "values": {"work_of_separation_J_per_m2": 3.15, "shortest_distance_across_A": 1.96, "contact_potential_eV": 0.8}, "standard_errors": {}, "definitions": {"work_of_separation_J_per_m2": "The energy to part the interface into two relaxed slabs, with the film still strained.", "shortest_distance_across_A": "The shortest distance between an atom of the substrate and one of the film.", "contact_potential_eV": "The film's work function less the substrate's, on the bare faces that join."}, "search": ["the learned potential PET-MAD, with D3's dispersion, relaxed 32 placings of 2 pairs of endings, and has a work of separation of 3.28 J/m² for this one", "TaO₂ ends, before relaxing and in one cell of its face, in O, Ta₂O₂ at 1.5 Å", "Ta₂GaC ends, before relaxing and in one cell of its face, in Ta, C at 1.2 Å, Ta at 2.5 Å"], "other_endings": [], "bonding": "shortest distance across 1.96 Å (Ta–O, the film's atom first); contacts within 1.17 times their covalent radii and 0.7 Å of both atoms' shortest: Ta–O 11.0 per nm² at 1.96–2.45 Å, Ta–Ta 7.0 per nm² at 2.69–3.06 Å", "structure": {"cell_A": [[-5.707, 6.998, 0.0], [-8.56, -6.998, 0.0], [0.0, 0.0, 40.32]], "symbols": "O Ta Ta O O O O Ta Ta O O O O Ta Ta O O O O Ta Ta O O O O Ta Ta O O O O Ta Ta O O O O Ta Ta O O O O Ta Ta O O O O Ta Ta O O O O Ta Ta O O O O Ta Ta O O O O Ta Ta O O O O Ta Ta O O O O Ta Ta O O O O Ta Ta O O O O Ta Ta O O O O Ta Ta O O O O Ta Ta O O O O Ta Ta O O O O Ta Ta O O O Ga Ta C Ta Ga Ta C Ta Ga Ta C Ta Ga Ta C Ta Ga Ta C Ta Ga Ta C Ta Ga Ta C Ta Ga Ta C Ta Ga Ta C Ta Ga Ta C Ta Ga Ta C Ta Ga Ta C Ta Ga Ta C Ta Ga Ta C Ta Ga Ta C Ta Ga Ta C Ta Ga Ta C Ta Ga Ta C Ta Ga Ta C Ta Ga Ta C Ta Ga Ta C Ta Ga Ta C Ta Ga Ta C Ta Ga Ta C Ta", "substrate_atoms": 120, "positions_from_the_learned_potential_A": [[-11.41, 0.0, 7.06], [-5.7, -3.51, 8.64], [-9.98, -0.01, 8.32], [-9.98, 2.08, 8.2], [-4.27, -2.1, 8.18], [-11.41, -0.01, 9.81], [-5.71, -3.5, 10.48], [-11.41, -0.0, 11.95], [-9.99, 3.5, 12.03], [-4.28, -1.51, 11.89], [-9.99, 1.5, 11.89], [-5.71, -3.5, 13.48], [-11.41, 0.0, 13.97], [-5.79, -3.5, 15.51], [-10.07, 0.02, 15.45], [-9.95, 2.07, 15.38], [-4.26, -2.04, 15.47], [-11.42, 0.12, 16.73], [-5.66, -3.64, 17.54], [-11.44, -0.11, 19.31], [-4.29, -3.17, 19.0], [-4.22, -1.38, 18.36], [-9.92, 1.11, 18.87], [-5.3, -4.14, 20.47], [-8.56, 0.0, 7.06], [-8.55, 3.49, 8.64], [-7.13, -0.01, 8.32], [-7.13, 2.08, 8.2], [-7.13, 4.9, 8.18], [-8.56, -0.01, 9.81], [-8.56, 3.5, 10.48], [-8.56, -0.0, 11.95], [-7.13, 3.5, 12.03], [-7.13, 5.49, 11.89], [-7.14, 1.5, 11.89], [-8.56, 3.5, 13.48], [-8.56, 0.0, 13.97], [-8.47, 3.54, 15.44], [-7.05, 0.03, 15.45], [-7.18, 2.01, 15.37], [-7.14, 5.07, 15.52], [-8.58, 0.0, 16.6], [-8.63, 3.41, 17.46], [-8.73, -0.34, 19.43], [-7.15, 2.73, 18.56], [-6.87, 5.23, 18.93], [-7.2, 0.88, 18.73], [-8.41, 3.25, 20.13], [-5.7, 0.0, 7.06], [-5.7, 3.49, 8.64], [-4.27, -0.01, 8.32], [-4.27, 2.08, 8.2], [-4.27, 4.9, 8.18], [-5.7, -0.01, 9.81], [-5.71, 3.5, 10.48], [-5.71, -0.0, 11.95], [-4.28, 3.5, 12.03], [-12.84, -1.51, 11.89], [-4.28, 1.5, 11.89], [-5.71, 3.5, 13.48], [-5.71, 0.0, 13.97], [-5.71, 3.51, 15.49], [-4.07, -0.01, 15.56], [-4.31, 1.96, 15.31], [-4.28, 5.05, 15.48], [-5.67, 0.06, 16.7], [-5.72, 3.23, 17.43], [-5.86, -0.66, 19.45], [-4.99, 4.43, 19.67], [-12.79, -1.29, 18.42], [-4.39, 0.71, 19.72], [-5.96, 2.73, 20.06], [-2.85, 0.0, 7.06], [-11.4, -3.51, 8.64], [-1.42, -0.01, 8.32], [-9.98, -4.92, 8.2], [-9.98, -2.1, 8.18], [-2.85, -0.01, 9.81], [-11.41, -3.5, 10.48], [-2.85, -0.0, 11.95], [-9.99, -3.5, 12.03], [-9.99, -1.51, 11.89], [-1.43, 1.5, 11.89], [-11.41, -3.5, 13.48], [-2.85, 0.0, 13.97], [-2.99, 3.52, 15.43], [-1.42, 0.14, 15.53], [-9.99, -4.89, 15.29], [-10.02, -2.07, 15.46], [-2.79, 0.15, 17.07], [-2.84, 3.14, 17.28], [-2.71, -0.29, 19.26], [-10.25, -3.59, 18.73], [-10.16, -1.62, 18.65], [-1.56, 1.45, 19.52], [-3.24, 3.43, 19.9], [-14.26, 0.0, 7.06], [-8.55, -3.51, 8.64], [-12.83, -0.01, 8.32], [-7.13, -4.92, 8.2], [-7.13, -2.1, 8.18], [-5.7, 6.99, 9.81], [-8.56, -3.5, 10.48], [-5.71, 7.0, 11.95], [-7.13, -3.5, 12.03], [-7.13, -1.51, 11.89], [-7.14, -5.49, 11.89], [-8.56, -3.5, 13.48], [-8.56, -7.0, 13.97], [-8.46, -3.49, 15.55], [-13.05, 0.03, 15.56], [-7.1, -5.03, 15.35], [-7.14, -1.96, 15.44], [-8.6, -6.74, 17.08], [-8.6, -3.74, 17.5], [-8.56, -6.98, 19.22], [-6.98, -3.43, 19.1], [-7.4, -1.58, 18.5], [-7.06, -5.49, 19.41], [-8.77, -3.35, 19.98], [-2.64, -0.09, 33.26], [-1.22, 1.07, 31.13], [-2.9, 1.65, 29.89], [-2.67, -0.11, 28.64], [-1.29, 1.02, 26.49], [-2.68, -0.11, 24.3], [-2.91, 1.65, 23.05], [-1.3, 1.01, 21.74], [-6.92, -3.59, 33.26], [-5.5, -2.42, 31.13], [-7.18, -1.85, 29.89], [-6.95, -3.61, 28.64], [-5.57, -2.48, 26.49], [-6.95, -3.64, 24.31], [-7.16, -1.86, 23.12], [-5.54, -2.44, 21.75], [-8.11, -6.5, 33.26], [-6.69, -5.34, 31.13], [-8.37, -4.77, 29.89], [-8.14, -6.52, 28.64], [-6.76, -5.39, 26.49], [-8.17, -6.49, 24.31], [-8.37, -4.79, 22.99], [-6.68, -5.37, 21.67], [-6.45, 4.58, 33.26], [-5.03, 5.74, 31.13], [-1.0, -0.69, 29.89], [-6.48, 4.56, 28.64], [-5.1, 5.69, 26.49], [-6.52, 4.6, 24.35], [-1.06, -0.7, 23.02], [-4.97, 5.81, 21.94], [-3.83, -3.0, 33.26], [-2.41, -1.84, 31.13], [-4.09, -1.27, 29.89], [-3.86, -3.02, 28.64], [-2.48, -1.89, 26.49], [-3.85, -3.02, 24.32], [-4.06, -1.31, 23.01], [-2.44, -1.89, 21.71], [-10.73, 1.08, 33.26], [-9.31, 2.24, 31.13], [-5.28, -4.19, 29.89], [-10.76, 1.06, 28.64], [-9.38, 2.19, 26.49], [-10.77, 1.08, 24.38], [-5.27, -4.2, 23.1], [-9.3, 2.22, 21.84], [-11.91, -1.84, 33.26], [-10.5, -0.67, 31.13], [-12.18, -0.1, 29.89], [-11.95, -1.86, 28.64], [-10.57, -0.73, 26.49], [-11.93, -1.82, 24.39], [-12.14, -0.02, 23.14], [-10.45, -0.62, 21.97], [-4.54, 2.25, 33.26], [-3.13, 3.41, 31.13], [-4.8, 3.98, 29.89], [-4.58, 2.22, 28.64], [-3.2, 3.35, 26.49], [-4.53, 2.19, 24.37], [-4.78, 4.01, 23.24], [-3.17, 3.47, 21.95], [-7.63, 1.66, 33.26], [-6.22, 2.82, 31.13], [-7.9, 3.4, 29.89], [-7.67, 1.64, 28.64], [-6.29, 2.77, 26.49], [-7.65, 1.65, 24.37], [-7.9, 3.38, 23.08], [-6.13, 2.85, 22.04], [-8.82, -1.25, 33.26], [-7.41, -0.09, 31.13], [-9.08, 0.48, 29.89], [-8.86, -1.27, 28.64], [-7.48, -0.15, 26.49], [-8.84, -1.26, 24.37], [-9.07, 0.53, 23.17], [-7.39, -0.11, 21.95], [-10.01, -4.17, 33.26], [-8.6, -3.01, 31.13], [-10.27, -2.44, 29.89], [-10.04, -4.19, 28.64], [-8.66, -3.06, 26.49], [-10.02, -4.22, 24.31], [-10.28, -2.42, 23.14], [-8.59, -2.97, 21.9], [-5.73, -0.67, 33.26], [-4.31, 0.49, 31.13], [-5.99, 1.06, 29.89], [-5.76, -0.69, 28.64], [-4.38, 0.44, 26.49], [-5.72, -0.72, 24.33], [-5.96, 1.05, 23.15], [-4.33, 0.44, 21.78]], "relaxed_positions_A": [[-11.41, 0.0, 7.06], [-5.7, -3.51, 8.64], [-9.98, -0.01, 8.32], [-9.98, 2.08, 8.2], [-4.27, -2.1, 8.18], [-11.41, -0.01, 9.81], [-5.71, -3.5, 10.48], [-11.41, -0.0, 11.95], [-9.99, 3.5, 12.03], [-4.28, -1.51, 11.89], [-9.99, 1.5, 11.89], [-5.71, -3.5, 13.48], [-11.41, 0.0, 13.97], [-5.61, -3.48, 15.47], [-10.07, -0.02, 15.46], [-9.98, 1.96, 15.35], [-4.3, -1.92, 15.46], [-11.44, 0.12, 16.74], [-5.69, -3.68, 17.48], [-11.45, -0.05, 19.34], [-4.34, -3.25, 18.95], [-4.18, -1.44, 18.42], [-9.91, 1.26, 18.87], [-5.35, -4.1, 20.51], [-8.56, 0.0, 7.06], [-8.55, 3.49, 8.64], [-7.13, -0.01, 8.32], [-7.13, 2.08, 8.2], [-7.13, 4.9, 8.18], [-8.56, -0.01, 9.81], [-8.56, 3.5, 10.48], [-8.56, -0.0, 11.95], [-7.13, 3.5, 12.03], [-7.13, 5.49, 11.89], [-7.14, 1.5, 11.89], [-8.56, 3.5, 13.48], [-8.56, 0.0, 13.97], [-8.67, 3.51, 15.43], [-7.05, 0.02, 15.44], [-7.16, 2.05, 15.47], [-7.13, 4.97, 15.54], [-8.57, -0.01, 16.61], [-8.67, 3.37, 17.44], [-8.74, -0.26, 19.42], [-7.21, 2.69, 18.52], [-6.92, 5.35, 18.88], [-7.16, 0.86, 18.67], [-8.42, 3.32, 20.11], [-5.7, 0.0, 7.06], [-5.7, 3.49, 8.64], [-4.27, -0.01, 8.32], [-4.27, 2.08, 8.2], [-4.27, 4.9, 8.18], [-5.7, -0.01, 9.81], [-5.71, 3.5, 10.48], [-5.71, -0.0, 11.95], [-4.28, 3.5, 12.03], [-12.84, -1.51, 11.89], [-4.28, 1.5, 11.89], [-5.71, 3.5, 13.48], [-5.71, 0.0, 13.97], [-5.63, 3.53, 15.49], [-4.04, 0.05, 15.57], [-4.36, 1.97, 15.33], [-4.29, 5.07, 15.49], [-5.67, 0.03, 16.71], [-5.76, 3.31, 17.47], [-5.83, -0.65, 19.43], [-5.13, 4.47, 19.58], [-12.75, -1.28, 18.46], [-4.37, 0.72, 19.69], [-6.03, 2.73, 20.02], [-2.85, 0.0, 7.06], [-11.4, -3.51, 8.64], [-1.42, -0.01, 8.32], [-9.98, -4.92, 8.2], [-9.98, -2.1, 8.18], [-2.85, -0.01, 9.81], [-11.41, -3.5, 10.48], [-2.85, -0.0, 11.95], [-9.99, -3.5, 12.03], [-9.99, -1.51, 11.89], [-1.43, 1.5, 11.89], [-11.41, -3.5, 13.48], [-2.85, 0.0, 13.97], [-2.96, 3.5, 15.49], [-1.4, 0.01, 15.52], [-9.93, -4.96, 15.32], [-9.98, -2.06, 15.44], [-2.77, 0.14, 17.07], [-2.75, 3.2, 17.33], [-2.68, -0.22, 19.24], [-10.34, -3.48, 18.94], [-10.14, -1.56, 18.65], [-1.53, 1.5, 19.49], [-3.48, 3.36, 19.79], [-14.26, 0.0, 7.06], [-8.55, -3.51, 8.64], [-12.83, -0.01, 8.32], [-7.13, -4.92, 8.2], [-7.13, -2.1, 8.18], [-5.7, 6.99, 9.81], [-8.56, -3.5, 10.48], [-5.71, 7.0, 11.95], [-7.13, -3.5, 12.03], [-7.13, -1.51, 11.89], [-7.14, -5.49, 11.89], [-8.56, -3.5, 13.48], [-8.56, -7.0, 13.97], [-8.59, -3.5, 15.59], [-13.04, 0.09, 15.55], [-7.15, -4.92, 15.38], [-7.16, -2.05, 15.46], [-8.58, -6.76, 17.06], [-8.59, -3.68, 17.51], [-8.52, -6.93, 19.25], [-7.0, -3.43, 18.99], [-7.39, -1.55, 18.5], [-7.08, -5.42, 19.37], [-8.69, -3.33, 19.95], [-2.67, -0.03, 33.23], [-1.25, 1.13, 31.11], [-2.93, 1.7, 29.87], [-2.7, -0.06, 28.62], [-1.32, 1.07, 26.47], [-2.72, -0.06, 24.26], [-2.95, 1.71, 23.0], [-1.31, 1.06, 21.72], [-6.95, -3.53, 33.23], [-5.53, -2.37, 31.11], [-7.21, -1.8, 29.87], [-6.98, -3.55, 28.62], [-5.6, -2.43, 26.47], [-7.0, -3.58, 24.3], [-7.21, -1.83, 23.07], [-5.57, -2.43, 21.79], [-8.14, -6.45, 33.23], [-6.72, -5.29, 31.11], [-8.4, -4.72, 29.87], [-8.17, -6.47, 28.62], [-6.79, -5.34, 26.47], [-8.2, -6.45, 24.29], [-8.41, -4.73, 22.98], [-6.7, -5.33, 21.72], [-6.47, 4.63, 33.23], [-5.06, 5.79, 31.11], [-1.03, -0.63, 29.87], [-6.51, 4.61, 28.62], [-5.13, 5.74, 26.47], [-6.54, 4.65, 24.34], [-1.09, -0.63, 23.0], [-5.02, 5.85, 21.89], [-3.86, -2.95, 33.23], [-2.44, -1.79, 31.11], [-4.12, -1.22, 29.87], [-3.89, -2.97, 28.62], [-2.51, -1.84, 26.47], [-3.89, -2.97, 24.3], [-4.12, -1.23, 23.0], [-2.49, -1.83, 21.71], [-10.75, 1.13, 33.23], [-9.34, 2.29, 31.11], [-5.31, -4.13, 29.87], [-10.79, 1.11, 28.62], [-9.41, 2.24, 26.47], [-10.8, 1.12, 24.37], [-5.3, -4.17, 23.1], [-9.31, 2.25, 21.81], [-11.94, -1.78, 33.23], [-10.53, -0.62, 31.11], [-12.2, -0.05, 29.87], [-11.98, -1.81, 28.62], [-10.59, -0.68, 26.47], [-11.97, -1.8, 24.35], [-12.18, 0.01, 23.11], [-10.48, -0.58, 21.92], [-4.57, 2.3, 33.23], [-3.15, 3.46, 31.11], [-4.83, 4.03, 29.87], [-4.6, 2.28, 28.62], [-3.22, 3.41, 26.47], [-4.58, 2.25, 24.35], [-4.83, 4.05, 23.19], [-3.21, 3.52, 21.85], [-7.66, 1.71, 33.23], [-6.25, 2.88, 31.11], [-7.92, 3.45, 29.87], [-7.7, 1.69, 28.62], [-6.31, 2.82, 26.47], [-7.7, 1.7, 24.35], [-7.93, 3.43, 23.06], [-6.19, 2.9, 22.0], [-8.85, -1.2, 33.23], [-7.43, -0.04, 31.11], [-9.11, 0.53, 29.87], [-8.88, -1.22, 28.62], [-7.5, -0.09, 26.47], [-8.88, -1.22, 24.35], [-9.1, 0.56, 23.15], [-7.43, -0.06, 21.91], [-10.04, -4.12, 33.23], [-8.62, -2.95, 31.11], [-10.3, -2.38, 29.87], [-10.07, -4.14, 28.62], [-8.69, -3.01, 26.47], [-10.08, -4.17, 24.28], [-10.32, -2.39, 23.12], [-8.66, -2.95, 21.87], [-5.76, -0.62, 33.23], [-4.34, 0.54, 31.11], [-6.02, 1.12, 29.87], [-5.79, -0.64, 28.62], [-4.41, 0.49, 26.47], [-5.78, -0.67, 24.32], [-5.99, 1.11, 23.14], [-4.39, 0.51, 21.79]], "largest_force_eV_per_A": 0.11}, "notes_on_the_results": {"warnings": ["The joined cell has rearranged, moving an atom of Ta in TaO₂ by 1.4 Å, and another search could end elsewhere.", "Alone, the slab of TaO₂ has rearranged, moving an atom of O by 1.3 Å. Its bare levels are that slab's, and the work is measured against it."]}, "run_times": ["structure search with the learned potential PET-MAD and D3 (216 atoms): 515 s on 16 vCPUs (AMD EPYC).", "r²SCAN+rVV10 relaxation of a slab in our DFT code, 3 runs (96 to 216 atoms): 215 to 2,906 s each on 16 vCPUs (Intel Xeon).", "r²SCAN+rVV10 single point of a slab in our DFT code (216 atoms): 318 s on 60 vCPUs (Intel Xeon).", "r²SCAN+rVV10 single point of a slab in our DFT code, 2 runs (96 to 120 atoms): 70 to 131 s each on 16 vCPUs (AMD EPYC)."]}